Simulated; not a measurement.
{"formula": "CeMgInBr6", "space_group": "P-31c", "property": "magnetic ground state among collinear orders", "method": {"name": "r²SCAN+U (U = 1 eV on Ce)", "program": "dft", "known_error": "On oxides and halides of Ce and uranium we have tested it on only two measured magnets, which are too few to give its error."}, "notes": ["The moments are spins alone, and a site's is that within a sphere whose radius is about 0.4 of its atom's shortest bond.", "This is the lowest state found from seven collinear starts.", "The electrons with a U may settle in several states, and this is the lowest that a search found in this cell. The moment on Ce is the spin alone, without the orbital moment, which opposes the spin and is usually larger.", "In our tests on UO₂, CeO₂ and CeF₃, the gap in r²SCAN+U was about 1 to 3 eV too narrow (against the measured gaps in Chen and Kaltsoyannis, J. Phys. Chem. C 126, 11426, 2022; Lukens et al., Chemical Science, 2023; and Itoh et al., Journal of Luminescence, 2009)."], "caution": "Some of these results are doubtful; see the notes after them.", "structure": {"cell": {"a": 7.287, "c": 14.1}, "sites": [["Ce", "2c", "1/3", "2/3", 0.25], ["Mg", "2d", "2/3", "1/3", 0.25], ["In", "2b", 0, 0, 0], ["Br", "12i", 0.024, 0.3787, 0.6371]], "relaxed_in": "r²SCAN+U (U = 1 eV on Ce)", "starting_structure": "a calculated one from the Alexandria database"}, "values": {"magnetic_order": "ferromagnetic", "kind_of_order_is_decided_in_this_method": false, "net_moment_μB_per_formula_unit": 1.0, "magnetisation_T": 0.036, "site_moments_μB": {"Ce": 1.01}}, "ground_state": {"method": "r²SCAN+U", "program": "dft", "energy_above_hull_meV_per_atom": 42}, "notes_on_the_results": {"notes": ["The magnetic order is undecided, since the lowest states are too close to rank with confidence. One of them has opposed spins and no net moment, and the values are for another. The spins lie 7.3 Å or more apart and hardly couple, so they would be paramagnetic at all but the lowest temperatures."]}}